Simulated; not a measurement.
{"formula": "Y7SiSe5", "space_group": "Cmcm", "property": "Bader charges", "method": {"name": "r²SCAN, with Bader's analysis of the density", "program": "our DFT code", "known_error": "In our tests on over 100 crystals, our DFT code's and VASP's mean charges of an element differed by 0.01 e in the median, and by about 0.3 e at most, in perchlorates, where our DFT code's match a calculation with all the electrons."}, "notes": ["Sites are numbered by element in the order of the structure's list, and are given only where an element's atoms differ by 0.05 e or more.", "A Bader charge is not an oxidation state: in a salt it's usually smaller, and in an alloy it also counts how the atoms share the space.", "Our own script averages the atoms' charges, and gives any maximum of the density on a bond between two like atoms of a non-metal or metalloid to those atoms.", "Electrons between the atoms, as in an electride, count as an atom's unless the density has a maximum there."], "structure": {"cell": {"a": 4.044, "b": 13.269, "c": 23.954}, "sites": [["Y", "4c", 0, 0.4618, 0.25], ["Y", "8f", 0, 0.0969, 0.6214], ["Y", "8f", 0, 0.1934, 0.1817], ["Y", "8f", 0, 0.3614, 0.5381], ["Si", "4c", 0, 0.8078, 0.25], ["Se", "4a", 0, 0, 0], ["Se", "8f", 0, 0.2769, 0.0719], ["Se", "8f", 0, 0.4493, 0.6437]], "relaxed_in": "r²SCAN", "starting_structure": "a calculated one from the Alexandria database"}, "values": {"mean_charges_e": {"Y": 1.54, "Si": -2.54, "Se": -1.65}, "charges_of_unlike_sites_e": {"Y1": 1.48, "Y2": 1.59, "Y3": 1.33, "Y4": 1.75, "Se1": -1.53, "Se2": -1.68, "Se3": -1.69}, "mean_basin_volumes_Å3": {"Y": 17.9, "Si": 38.3, "Se": 31.5}}, "ground_state": {"method": "r²SCAN", "program": "our DFT code", "energy_above_hull_meV_per_atom": 59, "magnetic_order": "none"}, "run_times": {"this_property": ["Our DFT code, r²SCAN single point with Bader charges (26 atoms, 160 k-points): 75 s on 16 vCPUs (Intel Xeon)."]}}